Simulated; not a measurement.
{"formula": "YScSe3", "space_group": "Cmcm", "property": "elastic stiffness", "method": {"name": "r²SCAN, from the stresses under strains of about 1% with the atoms relaxed, at 0 K", "program": "dft", "known_error": "In our tests of r²SCAN on semiconductors and insulators without moments, the bulk modulus was typically 6% from the measured one (167 crystals), and the shear modulus 4%, mostly too high (57). The strained cells have tetrahedra with Blöchl's correction."}, "notes": ["The constants are the independent ones, in Voigt's notation, with x along a and y in the plane of a and b.", "The first three moduli are a polycrystal's, as Hill's means of Reuss's and Voigt's bounds, and they give the sound speeds and the Debye temperature. The hydrostatic bulk modulus is a single crystal's, in the limit of zero pressure. The minimum conductivity is Cahill's estimate of what vibrations alone would carry in the same solid fully disordered, at high temperature, and isn't the crystal's.", "An elastically stable crystal can still have unstable vibrations."], "caution": "Some of these results are doubtful; see the notes after them.", "values": {"bulk_modulus_GPa": 74.7, "shear_modulus_GPa": 31.0, "young_modulus_GPa": 81.6, "poisson_ratio": 0.32, "elastically_stable": true, "elastic_constants_GPa": {"C11": 148, "C12": 43.2, "C13": 45.5, "C22": 117, "C23": 52.4, "C33": 126, "C44": 10.5, "C55": 34.5, "C66": 51.4}, "density_g_per_cm3": 5.2, "hydrostatic_bulk_modulus_GPa": 74.6, "bulk_modulus_bounds_GPa": [74.6, 74.9], "shear_modulus_bounds_GPa": [25.9, 36.0], "universal_anisotropy_index": 2.0, "bulk_over_shear_modulus": 2.41, "young_moduli_along_x_y_z_GPa": [126, 91.1, 97.5], "linear_compressibilities_along_x_y_z_per_TPa": [3.9, 5.13, 4.39], "longitudinal_sound_speed_km_per_s": 4.72, "transverse_sound_speed_km_per_s": 2.44, "mean_sound_speed_km_per_s": 2.73, "debye_temperature_K": 283, "minimum_lattice_thermal_conductivity_W_per_m_K": 0.65}, "structure": {"cell": {"a": 3.874, "b": 12.67, "c": 9.648}, "sites": [["Y", "4c", 0, 0.2519, 0.25], ["Sc", "4a", 0, 0, 0], ["Se", "4c", 0, 0.9142, 0.25], ["Se", "8f", 0, 0.3576, 0.5627]], "relaxed_in": "r²SCAN", "starting_structure": "a calculated one, made by putting other elements into a structure from the Materials Project or the Crystallography Open Database and relaxing it with the learned potential PET-OMat"}, "ground_state": {"method": "r²SCAN", "program": "dft", "energy_above_hull_meV_per_atom": 23, "magnetic_order": "none"}, "notes_on_the_results": {"notes": ["The crystal is so anisotropic that its polycrystal's shear modulus, and what follows from that, is only a rough guide.", "The remaining notes are on the crystal's structure and ground state.", "In r²SCAN, a gap as narrow as this crystal's is often half the real one, or less."]}, "run_times": {"this_property": ["r²SCAN relaxation in a fixed cell for the elastic constants, 6 runs (10 atoms, 2,268 k-points): from 40 s (5 steps) to 2.6 min (4 steps) on 16 vCPUs (AMD EPYC), summing to 6.5 min.", "r²SCAN relaxation in a fixed cell for the elastic constants (10 atoms, 2,268 k-points, 3 steps): 5 s on one H100 GPU.", "r²SCAN single point for the elastic constants (10 atoms, 2,268 k-points): 18 s on 16 vCPUs (AMD EPYC).", "Together these used 1.8 vCPU-hours and 5 s of an H100."]}}